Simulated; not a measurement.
{"formula": "Ca2CuNiN2", "space_group": "Pmmm", "property": "relaxed structure and formation energy", "method": {"name": "r²SCAN", "program": "dft", "known_error": "On compounds other than oxides and halides in our tests, it missed measured formation enthalpies by 0.06 eV per atom and volumes by 1.6% on average. Its competing phases and elements may have used one too. Put on one zero, their energies agreed within 0.13 meV per atom in nine of ten, but about one magnetic run in fifty ended in another state."}, "notes": ["A learned potential took the relaxation's first steps, and DFT finished it. No distortion of lower symmetry was looked for, except any that an order of spins or orbitals brings, so the crystal may be unstable against one.", "The hull is built from a list of measured and predicted phases of these elements, in the same method. Most of those were relaxed by a learned potential and then loosely by DFT, which in a few left the potential's cell as it was.", "In our tests the cohesive energies of 22 transition metals missed by 0.4 eV per atom on average, and a compound carries its elements' errors in proportion.", "The states at the Fermi level are averaged over about 0.1 eV.", "A label such as N1 counts that element's sites, in the structure's order.", "Our list of phases has no other structure of this formula, so none was compared."], "values": {"formation_energy_eV_per_atom": -0.71, "energy_above_hull_meV_per_atom": 2, "cohesive_energy_eV_per_atom": 4.42, "band_gap_eV": 0.0, "states_at_fermi_level_per_eV_per_atom": 0.22, "unenhanced_sommerfeld_coefficient_mJ_per_K2_per_mol_of_atoms": 0.53, "density_g_per_cm3": 4.29, "volume_Å3_per_atom": 14.87, "magnetic_order": "none", "dimensions_of_bonding": 3, "is_polar": false, "nearest_neighbours_Å": {"Ni–N": 1.76, "Cu–N": 1.84, "Ca–N": 2.45}, "neighbours": {"Ca": "4 N (2 at 2.45 and 2 at 2.53 Å), 4 Cu at 3.07 Å and 4 Ni at 3.08 Å [CaN₄ tetrahedron, angles 91 to 118°]", "Cu": "2 N at 1.84 Å (180° apart) and 8 Ca at 3.07 Å", "Ni": "2 N at 1.76 Å (180° apart) and 8 Ca at 3.08 Å", "N1": "2 Cu at 1.84 Å (180° apart) and 4 Ca at 2.45 Å [NCu₂Ca₄ octahedron]", "N2": "2 Ni at 1.76 Å (180° apart) and 4 Ca at 2.53 Å [NNi₂Ca₄ octahedron, angles 86 to 94°]"}, "shortest_distances_of_other_pairs_Å": {"Ca–Ca": 3.43, "Cu–Ni": 3.44, "Cu–Cu": 3.51, "Ni–Ni": 3.51}, "lowest_mixture_of_other_formulas": [{"formula": "Ca2NiN2", "space_group": "I4/mmm", "share_of_atoms": 0.833, "formation_energy_eV_per_atom": -0.854}, {"formula": "Cu", "share_of_atoms": 0.167}], "energy_above_that_mixture_meV_per_atom": 2}, "structure": {"cell": {"a": 3.515, "b": 3.689, "c": 6.88}, "sites": [["Ca", "2q", 0, 0, 0.2491], ["Cu", "1f", 0.5, 0.5, 0], ["Ni", "1h", 0.5, 0.5, 0.5], ["N", "1b", 0.5, 0, 0], ["N", "1g", 0, 0.5, 0.5]], "relaxed_in": "r²SCAN", "before_relaxation": {"source": "a calculated one, made by putting other elements into a structure from the Materials Project or the Crystallography Open Database and relaxing it with the learned potential PET-OMat", "space_group": "Pmmm", "cell": {"a": 3.546, "b": 3.706, "c": 6.904}, "sites": [["Ca", "2q", 0, 0, 0.2495], ["Cu", "1f", 0.5, 0.5, 0], ["Ni", "1h", 0.5, 0.5, 0.5], ["N", "1b", 0.5, 0, 0], ["N", "1g", 0, 0.5, 0.5]]}}, "notes_on_the_results": {"notes": ["Through its 4 N, Ca shares edges with 2 Ca, and corners with 8 Ca (Ca–N–Ca 91 to 180°). That count leaves out Cu and Ni.", "The formation energy is relative to fcc Ca, fcc Cu, ferromagnetic fcc Ni and N₂ molecules.", "No lower state came from starting with parallel or opposed spins. The relaxation ended with a net 0.06 μB in its cell of 6 atoms, which counts as only a trace, so the final run had no spin."]}, "run_times": {"relaxation_and_ground_state": ["r²SCAN single point, 12 runs: from 7 s (6 atoms, 384 k-points, light settings) to 51 s (12 atoms, 196 k-points, spin-polarised, light settings) on 4 vCPUs, summing to 3.9 min.", "r²SCAN relaxation (6 atoms, 450 k-points, spin-polarised, 6 steps): 17 s on 16 vCPUs (AMD EPYC).", "r²SCAN single point with band energies (6 atoms, 540 k-points, bands at 405 k-points): 10 s on 16 vCPUs (AMD EPYC).", "Together these used 23 vCPU-minutes."]}}